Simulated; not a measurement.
{"formula": "CaLa2S4", "space_group": "I-42d", "property": "refractive index and optical absorption", "method": {"name": "r²SCAN by independent particles, moved to HSE06's gap, without excitons, local fields, phonons or spin–orbit coupling", "program": "dft", "known_error": "In our tests on 54 crystals with direct gaps over 1.2 eV, it missed the refractive index measured below the gap by 3% on average, while Abbe numbers were about a quarter too high, and absorption near the edge was often only half the measured."}, "notes": ["r²SCAN misplaces the f levels of La, so the transitions from or to them are unreliable.", "The onsets share the error of HSE06's gap. In our tests on 150 semiconductors to which it gave 1 to 4 eV, HSE06 missed the measured gap by 0.3 eV on average, and was up to about 1 eV too narrow in ionic ones.", "The remaining notes are on the crystal's structure and ground state.", "The gap in r²SCAN is typically 20 to 30% too narrow, by our tests."], "structure": {"cell": {"a": 8.686, "c": 8.749}, "sites": [["Ca", "4a", 0, 0, 0], ["La", "8d", 0.3689, 0.25, 0.125], ["S", "16e", 0.0721, 0.181, 0.3041]], "relaxed_in": "r²SCAN", "starting_structure": "a calculated one from the Materials Project"}, "values": {"refractive_index_at_long_wavelengths": 2.53, "electronic_permittivity": 6.41, "refractive_index_at_589_nm": 2.69, "refractive_index_at_589_nm_by_polarisation": {"across c": 2.68, "along c": 2.71}, "birefringence_at_long_wavelengths": 0.025, "birefringence_at_589_nm": 0.029, "abbe_number": 12, "onset_of_direct_absorption_at_1_per_μm_eV": 3.3, "onset_above_band_gap_eV": 0.24, "onset_of_direct_absorption_at_10_per_μm_eV": 3.64, "direct_absorption_at_589_nm_per_μm": 0, "efficiency_of_an_ideal_solar_cell_0.5_μm_thick_by_direct_absorption_percent": 2.3}, "measured": ["Measured on CaLa2S4 (I-43d): refractive index 2.6 (single crystal, long-wavelength electronic limit n_inf, extrapolated)."], "ground_state": {"method": "r²SCAN", "program": "dft", "energy_above_hull_meV_per_atom": 14, "magnetic_order": "none"}, "notes_on_the_results": {"notes": ["Every transition is moved up by 0.50 eV, which makes the least direct gap 3.09 eV, as in HSE06. The band gap in HSE06 is 3.06 eV, and without phonons nothing is absorbed between the two.", "The transition across r²SCAN's least direct gap, at Γ, is weak: its Kane energy 2|p|²/m is 0.17 eV, as a mean over polarisations (0.25 across c and 0.00 along c). That is summed over the 2 transitions within about 0.03 eV of the lowest. The first transition at that point whose mean Kane energy is 1 eV or more lies 0.64 eV higher.", "The polarisations' onsets lie close together: their spread, from where one reaches 1 per μm to where all do, is 0.01 eV.", "Up to 10 eV, the mean ε₂, smoothed, has peaks of 9.8 at 5.0 eV and 10 at 6.7 eV.", "Sunlight (AM1.5G) offers 1.6 mA/cm² above the band gap of 3.06 eV, of which a film 500 nm thick on a mirror, with no reflection at its front, absorbs 0.9. With only the radiative loss of a perfect absorber with that gap, a film's efficiency would be 2.3%."]}, "run_times": {"this_property": ["HSE06 single point with band energies (14 atoms, 3×3×3 k-mesh, bands at 3 k-points): 36 s on 16 vCPUs (AMD EPYC).", "r²SCAN single point with independent-particle optics, 2 runs (14 atoms, 4×4×4 k-mesh): 27 s (1 k-point for the optics, 86 empty bands) and 6.1 min (120 empty bands) on 4 vCPUs (AMD EPYC).", "Together these used 36 vCPU-minutes."]}}